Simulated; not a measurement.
{"series": "the step H in the O vacancy + H on a nearby anion → the vacancy + H₂, in a cell of charge +2, at the O vacancy of amorphous InGa₃Zn₂O₈ in a stack of amorphous HfO₂ on amorphous InGa₃Zn₂O₈, by its depth at interface 2, amorphous InGa₃Zn₂O₈ over amorphous HfO₂", "what_changes": "its depth, and with it the local bonds and strain, which differ from site to site", "about": "These values are gathered from the members' own records, and the series may have further members that aren't given here. A pair of members is compared in the methods that have both. The methods disagree on it if two put it in opposite orders, each by more than any stated margin, and it's otherwise too close to tell if one is within that margin. Signs are counted likewise. A percentage is null where the mean size is within the margin. Agreement between methods doesn't show that they're right.", "quantities": [{"quantity": "the barrier from the start, in eV", "methods_and_checks": ["Plane-wave PAW DFT, with waves that fade out about a cutoff of 510 eV and end at 561, the one k-point (¼, ¼, ¼) and 0.01 eV of Gaussian smearing. A learned potential proposed each route, and r²SCAN and HSE06 each relaxed its ends and its elastic band, unless a member's note says otherwise. The other hybrids are single points on HSE06's path, and the other functionals on r²SCAN's. Each member has its own lowest route, so the partner atoms can differ, as well as what the series changes. A route has a start and an end. Each is this route's own local minimum, with the reactants or the products side by side, and their lowest form can lie well under it. Against 10 measured activation energies of H₂'s reaction with dangling bonds and of the H's loss, with zero-point terms, HSE06 was 0.35 eV off on average (16% of their size). That missed our marks, but beat predicting no change between like cases. The others' mean misses were: HISS 0.36 eV (17%), r²SCAN 0.39 eV (18%). At the Si and Ge of a channel, its barriers counted from H₂ in the gas were on average 0.33 eV too low (21%), and its energies to free an H atom 0.48 eV too high (18%). Some of the measured barriers count from H₂ dissolved in the oxide, which could move that first error by 0.1 eV (6%) either way. Those are all in Si, SiGe, SiC or SiO₂, and no other material's, passivant's or step's energy was checked."], "members": [{"member": "at a depth of 0.7 Å (O238, which was bonded to one Ga, one Hf and one Zn)", "note": "The two functionals' paths differ, so only the values on HSE06's are given here. In r²SCAN another route's start, with the reactants placed otherwise, lies 0.72 eV under this one's, so the barrier from there is that much higher. The two paths differ in whether O67–Hf155, Hf175–O189, Zn44–O230, O67–Hf145, O125–Hf155, Hf149–H262 and Ga36–O102 change, so some of the functionals' spread may come from that. HSE06's start relaxed to another structure than r²SCAN's, with an atom over 0.7 Å away, so their reaction energies and the barriers from there can't be compared.", "HSE06": 0.78, "HISS": 0.93}, {"member": "at a depth of 1.7 Å (O133, which was bonded to two Ga, one In and one Zn)", "HSE06": 0.7, "HISS": 0.62, "r²SCAN": 0.7}, {"member": "at a depth of 2.6 Å (O102, which was bonded to one Ga, one In and one Zn)", "note": "In r²SCAN another route's start, with the reactants placed otherwise, lies 0.49 eV under this one's, so the barrier from there is that much higher.", "HSE06": 0.58, "HISS": 0.59, "r²SCAN": 0.5}, {"member": "at a depth of 6.3 Å (O122, which was bonded to three Ga and one Zn)", "note": "In HSE06 the program warned that an end may lie above its minimum, which would make the barrier from it too low. In HSE06 and r²SCAN an atom over 5 Å away moves by over 0.4 Å between the ends, so the energies may include a change in the stack itself. The two paths differ in whether Ga30–O83 changes, so some of the functionals' spread may come from that.", "HSE06": 2.38, "HISS": 2.53, "r²SCAN": 2.32}], "agreement": {"margin": 0.05, "all methods": {"on_each_member's_sign": {"agree": 4, "disagree": 0}, "on_each_pair's_order": {"agree": 5, "disagree": 0, "too_close_to_tell": 1}}, "HISS against HSE06": {"on_each_member's_sign": {"agree": 4, "disagree": 0}, "on_each_pair's_order": {"agree": 5, "disagree": 0, "too_close_to_tell": 1}, "mean_difference": 0.0575, "mean_absolute_difference_as_percent_of_the_mean_size": 8.8, "mean_absolute_difference_in_changes_between_members_as_percent_of_their_mean_size": 15.1}, "r²SCAN against HSE06": {"on_each_member's_sign": {"agree": 3, "disagree": 0}, "on_each_pair's_order": {"agree": 3, "disagree": 0}, "mean_difference": -0.0467, "mean_absolute_difference_as_percent_of_the_mean_size": 3.8, "mean_absolute_difference_in_changes_between_members_as_percent_of_their_mean_size": 4.4}}}, {"quantity": "the reverse barrier, in eV", "methods_and_checks": ["Plane-wave PAW DFT, with waves that fade out about a cutoff of 510 eV and end at 561, the one k-point (¼, ¼, ¼) and 0.01 eV of Gaussian smearing. A learned potential proposed each route, and r²SCAN and HSE06 each relaxed its ends and its elastic band, unless a member's note says otherwise. The other hybrids are single points on HSE06's path, and the other functionals on r²SCAN's. Each member has its own lowest route, so the partner atoms can differ, as well as what the series changes. A route has a start and an end. Each is this route's own local minimum, with the reactants or the products side by side, and their lowest form can lie well under it. Against 10 measured activation energies of H₂'s reaction with dangling bonds and of the H's loss, with zero-point terms, HSE06 was 0.35 eV off on average (16% of their size). That missed our marks, but beat predicting no change between like cases. The others' mean misses were: HISS 0.36 eV (17%), r²SCAN 0.39 eV (18%). At the Si and Ge of a channel, its barriers counted from H₂ in the gas were on average 0.33 eV too low (21%), and its energies to free an H atom 0.48 eV too high (18%). Some of the measured barriers count from H₂ dissolved in the oxide, which could move that first error by 0.1 eV (6%) either way. Those are all in Si, SiGe, SiC or SiO₂, and no other material's, passivant's or step's energy was checked."], "members": [{"member": "at a depth of 0.7 Å (O238, which was bonded to one Ga, one Hf and one Zn)", "note": "In r²SCAN another route's start, with the reactants placed otherwise, lies 0.72 eV under this one's, so the barrier from there is that much higher. The two paths differ in whether O67–Hf155, Hf175–O189, Zn44–O230, O67–Hf145, O125–Hf155, Hf149–H262 and Ga36–O102 change, so some of the functionals' spread may come from that. HSE06's start relaxed to another structure than r²SCAN's, with an atom over 0.7 Å away, so their reaction energies and the barriers from there can't be compared.", "HSE06": 0.17, "HISS": 0.21, "r²SCAN": 0.19}, {"member": "at a depth of 1.7 Å (O133, which was bonded to two Ga, one In and one Zn)", "HSE06": 0.45, "HISS": 0.69, "r²SCAN": 0.36}, {"member": "at a depth of 2.6 Å (O102, which was bonded to one Ga, one In and one Zn)", "note": "In r²SCAN another route's start, with the reactants placed otherwise, lies 0.49 eV under this one's, so the barrier from there is that much higher.", "HSE06": 0.21, "HISS": 0.25, "r²SCAN": 0.22}, {"member": "at a depth of 6.3 Å (O122, which was bonded to three Ga and one Zn)", "note": "In HSE06 the program warned that an end may lie above its minimum, which would make the barrier from it too low. In HSE06 and r²SCAN an atom over 5 Å away moves by over 0.4 Å between the ends, so the energies may include a change in the stack itself. The two paths differ in whether Ga30–O83 changes, so some of the functionals' spread may come from that.", "HSE06": 0.23, "HISS": 0.27, "r²SCAN": 0.31}], "agreement": {"margin": 0.05, "all methods": {"on_each_member's_sign": {"agree": 4, "disagree": 0}, "on_each_pair's_order": {"agree": 3, "disagree": 0, "too_close_to_tell": 3}}, "HISS against HSE06": {"on_each_member's_sign": {"agree": 4, "disagree": 0}, "on_each_pair's_order": {"agree": 4, "disagree": 0, "too_close_to_tell": 2}, "mean_difference": 0.09, "mean_absolute_difference_as_percent_of_the_mean_size": 34.0, "mean_absolute_difference_in_changes_between_members_as_percent_of_their_mean_size": 69.8}, "r²SCAN against HSE06": {"on_each_member's_sign": {"agree": 4, "disagree": 0}, "on_each_pair's_order": {"agree": 3, "disagree": 0, "too_close_to_tell": 3}, "mean_difference": 0.005, "mean_absolute_difference_as_percent_of_the_mean_size": 18.9, "mean_absolute_difference_in_changes_between_members_as_percent_of_their_mean_size": 60.5}}}, {"quantity": "the reaction energy, in eV", "methods_and_checks": ["Plane-wave PAW DFT, with waves that fade out about a cutoff of 510 eV and end at 561, the one k-point (¼, ¼, ¼) and 0.01 eV of Gaussian smearing. A learned potential proposed each route, and r²SCAN and HSE06 each relaxed its ends and its elastic band, unless a member's note says otherwise. The other hybrids are single points on HSE06's path, and the other functionals on r²SCAN's. Each member has its own lowest route, so the partner atoms can differ, as well as what the series changes. A route has a start and an end. Each is this route's own local minimum, with the reactants or the products side by side, and their lowest form can lie well under it. Against 10 measured activation energies of H₂'s reaction with dangling bonds and of the H's loss, with zero-point terms, HSE06 was 0.35 eV off on average (16% of their size). That missed our marks, but beat predicting no change between like cases. The others' mean misses were: HISS 0.36 eV (17%), r²SCAN 0.39 eV (18%). At the Si and Ge of a channel, its barriers counted from H₂ in the gas were on average 0.33 eV too low (21%), and its energies to free an H atom 0.48 eV too high (18%). Some of the measured barriers count from H₂ dissolved in the oxide, which could move that first error by 0.1 eV (6%) either way. Those are all in Si, SiGe, SiC or SiO₂, and no other material's, passivant's or step's energy was checked."], "members": [{"member": "at a depth of 0.7 Å (O238, which was bonded to one Ga, one Hf and one Zn)", "note": "The two functionals' paths differ, so only the values on HSE06's are given here. In r²SCAN another route's start, with the reactants placed otherwise, lies 0.72 eV under this one's, so the barrier from there is that much higher. The two paths differ in whether O67–Hf155, Hf175–O189, Zn44–O230, O67–Hf145, O125–Hf155, Hf149–H262 and Ga36–O102 change, so some of the functionals' spread may come from that. HSE06's start relaxed to another structure than r²SCAN's, with an atom over 0.7 Å away, so their reaction energies and the barriers from there can't be compared.", "HSE06": 0.61, "HISS": 0.72}, {"member": "at a depth of 1.7 Å (O133, which was bonded to two Ga, one In and one Zn)", "HSE06": 0.25, "HISS": -0.06, "r²SCAN": 0.34}, {"member": "at a depth of 2.6 Å (O102, which was bonded to one Ga, one In and one Zn)", "note": "In r²SCAN another route's start, with the reactants placed otherwise, lies 0.49 eV under this one's, so the barrier from there is that much higher.", "HSE06": 0.37, "HISS": 0.34, "r²SCAN": 0.28}, {"member": "at a depth of 6.3 Å (O122, which was bonded to three Ga and one Zn)", "note": "In HSE06 the program warned that an end may lie above its minimum, which would make the barrier from it too low. In HSE06 and r²SCAN an atom over 5 Å away moves by over 0.4 Å between the ends, so the energies may include a change in the stack itself. The two paths differ in whether Ga30–O83 changes, so some of the functionals' spread may come from that.", "HSE06": 2.15, "HISS": 2.26, "r²SCAN": 2.01}], "agreement": {"margin": 0.05, "all methods": {"on_each_member's_sign": {"agree": 3, "disagree": 1}, "on_each_pair's_order": {"agree": 5, "disagree": 1}}, "HISS against HSE06": {"on_each_member's_sign": {"agree": 3, "disagree": 1}, "on_each_pair's_order": {"agree": 6, "disagree": 0}, "mean_difference": -0.03, "mean_absolute_difference_as_percent_of_the_mean_size": 16.6, "mean_absolute_difference_in_changes_between_members_as_percent_of_their_mean_size": 23.6}, "r²SCAN against HSE06": {"on_each_member's_sign": {"agree": 3, "disagree": 0}, "on_each_pair's_order": {"agree": 2, "disagree": 1}, "mean_difference": -0.0467, "mean_absolute_difference_as_percent_of_the_mean_size": 11.6, "mean_absolute_difference_in_changes_between_members_as_percent_of_their_mean_size": 12.1}}}]}